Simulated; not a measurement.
{"material": "VIr₃ on AlGaN₂(000-1)", "family": "contacts to nitride semiconductors", "design": {"semiconductor": "AlGaN2", "face": "(000-1)", "contact": "VIr3"}, "name": "VIr₃ on AlGaN₂(000-1)", "semiconductor": "AlGaN2", "semiconductor_face": "(000-1)", "contact": "VIr3", "contact_structure": "relaxed from COD 1538096", "contact_space_group": "Pm-3m", "spin": "none, so any magnetic order is left out", "terminating_element": null, "segregated_element": null, "method": "Periodic cells of alternating semiconductor and contact, each with two interfaces and its own orientation of the contact, which takes the strain. The learned potential PET-MAD chose each cell's endings and arrangement. Our DFT code then relaxed all but the semiconductor's middle in r²SCAN (PAW, 480 eV). A barrier joins r²SCAN's Fermi level to the bulk's HSE06 band edges through the electrostatic potential in that middle, with spin–orbit coupling in the valence edge. It is the named face's, and the interface energy is the mean of that face's and the opposite one's. The interface energy is against the bulk semiconductor and the strained contact, whose strain energy is the learned potential's, at the chemical potentials given, which are in the middle of any range that is left free, and against the pure element for any added atoms. That with no reservoir has each cell at the potentials that favour it least, of those that the two crystals allow with the difference between the two mixed elements held as given. A relaxation has settled once its forces are under 0.12 eV/Å and the next step promises under 0.03 eV, or once they are under 0.35 eV/Å and two steps have gained under 0.03 eV.", "check_against_measurements": {"summary": "This method failed its comparison with measurements on such contacts. Against published electron barriers of 13 contacts on GaN and AlN, it was 1.16 eV off (root mean square), though studies of n-type and p-type layers differ by more than that among themselves. Within one study, the difference between two contacts was 1.00 eV off, which is worse than the 0.42 eV of predicting none. AlGaN₂, BN, most compounds and interface energies are unchecked. That comparison came before the search was made to favour stoichiometric faces, and a rerun of most of its cases was still worse than predicting none. The calculated gaps of GaN and AlN are 3.15 and 5.61 eV, against a measured 3.43 (Liu et al., MRS Proceedings) and 6.02 (Physical Review B 82, 075208, 2010). So these values are this method's, and aren't known to be a real contact's.", "properties": {}}, "notes": ["across this face the ordered alloy is a stack of pure planes, and each face is tried with only three of its four endings, so which parent compound's layer the contact meets, and a surplus of up to a plane, needn't be a preference", "on this polar face the barrier is rough, as the potential's slope in the semiconductor's middle is followed in a straight line to the face", "every interface is clean and at 0 K; the search lets the outer 3 to 4 Å of each crystal mix, which for a reactive metal can take up most or all of the contact, as that may be only 11 Å thick", "the search is short and can miss the lowest arrangement, and the barriers have no image lowering or band bending", "the k-mesh is shifted to leave out the zone's centre, so states at a band's very edge aren't sampled; a negative barrier means that the Fermi level lies in the band, and its size is rough", "VASP supplied the band edges' small steps from the k-mesh to the true extrema, and the spin–orbit shift", "the two mixed elements' chemical potentials differ as the energies of formation of AlN and GaN do, or as nearly as the contact allows", "in choosing the cells, any more or less N than a stoichiometric face has was priced at whichever end of the semiconductor's range of chemical potentials favours it least", "AlGaN₂ is an ordered crystal, which stands for the alloy with equal parts", "the search could add or remove outer atoms, so the element that meets the contact needn't be the one that usually ends this face"], "electron_barrier_eV": 2.33, "hole_barrier_eV": 1.85, "hse06_band_gap_eV": 4.18, "interface_energy_J_per_m2": 2.32, "interface_energy_with_no_reservoir_J_per_m2": 2.78, "values_are": "means over the cells", "cells_without_a_result": 0, "barrier_standard_error_eV": 0.67, "barrier_standard_error_is": "from these cells' scatter", "chemical_potentials_against_the_elements_eV": {"Al": -2.6, "Ga": -0.65, "N": -0.65, "V": -1.07, "Ir": -0.36}, "cells": [{"contact_face": "(111)", "contact_strains_percent": [1.1, 1.1], "area_angstrom2": 25.7, "formula": "Al15Ga14Ir21N27V7", "electron_barrier_eV": 3.01, "hole_barrier_eV": 1.17, "interface_energy_J_per_m2": 2.1, "rough_electron_barrier_at_the_opposite_face_eV": 2.07, "k_mesh": [6, 6, 1], "largest_force_eV_per_angstrom": 0.056, "relaxation_settled": true, "thickest_mixed_layer_angstrom": 0.0, "contact_atoms": 28, "contact_atoms_over_3.6_angstrom_from_the_semiconductors": 21, "structure_from_the_learned_potential": {"lattice_angstrom": [[4.718, 2.724, 0.0], [-4.718, 2.724, 0.0], [-0.017, 0.02, 40.392]], "species": ["V", "Ir", "Ir", "Ir", "Ir", "Ir", "Ir", "V", "N", "Al", "Al", "Al", "N", "N", "Ga", "Ga", "N", "N", "N", "Ga", "Al", "Al", "Al", "N", "N", "N", "Ga", "Ga", "Ga", "N", "N", "N", "Al", "Al", "Al", "N", "N", "N", "Ga", "Ga", "Ga", "N", "N", "N", "Al", "Al", "Al", "N", "N", "N", "Ga", "Ga", "Ga", "N", "N", "N", "Al", "Al", "Al", "N", "N", "N", "Ga", "Ga", "Ir", "Ir", "Ir", "V", "Ir", "Ir", "Ir", "V", "V", "Ir", "Ir", "Ir", "V", "Ir", "Ir", "Ir", "V", "Ir", "Ir", "Ir"], "cartesian_positions_angstrom": [[-3.127, 3.615, -15.022], [1.586, 3.596, -15.102], [-0.75, 4.992, -15.102], [-0.788, 2.27, -15.102], [0.819, 2.232, -12.932], [-3.9, 2.285, -12.929], [-1.587, 3.62, -12.932], [3.16, 3.621, -12.994], [3.147, 3.629, -10.043], [-4.667, 2.712, -10.516], [-1.588, 2.768, -10.514], [1.541, 2.687, -10.516], [0.001, 3.63, -9.879], [-3.144, 3.631, -9.834], [0.0, 3.632, -7.925], [1.573, 0.908, -7.902], [1.582, 2.735, -7.282], [-0.016, 5.451, -7.283], [-1.568, 2.709, -7.282], [-1.573, 0.907, -7.969], [-1.57, 2.718, -5.38], [-0.005, 0.001, -5.38], [1.577, 2.728, -5.379], [-3.145, 3.631, -4.819], [-1.573, 0.907, -4.807], [-0.0, 3.631, -4.815], [-3.145, 3.632, -2.846], [-1.573, 0.908, -2.846], [0.0, 3.632, -2.846], [-1.573, 2.724, -2.178], [0.0, 0.0, -2.178], [1.573, 2.724, -2.178], [-1.573, 2.724, -0.286], [0.0, 0.0, -0.286], [1.573, 2.724, -0.286], [-3.145, 3.632, 0.286], [-1.573, 0.908, 0.286], [0.0, 3.632, 0.286], [-3.145, 3.632, 2.252], [-1.573, 0.908, 2.252], [0.0, 3.632, 2.252], [-1.573, 2.724, 2.919], [0.0, 0.0, 2.919], [1.573, 2.724, 2.919], [-1.572, 2.721, 4.814], [-0.0, 0.002, 4.814], [1.576, 2.726, 4.814], [-3.144, 3.632, 5.383], [-1.572, 0.907, 5.397], [-0.0, 3.632, 5.383], [1.573, 0.909, 7.341], [0.001, 3.632, 7.341], [-1.572, 0.909, 7.373], [-1.573, 2.74, 8.009], [1.561, 2.718, 8.009], [-4.706, 2.717, 8.01], [1.623, 2.755, 9.903], [-1.57, 2.668, 9.904], [-0.049, 0.028, 9.904], [-1.572, 0.909, 10.427], [0.001, 3.632, 10.481], [1.573, 0.909, 10.48], [0.0, 3.632, 12.366], [1.571, 0.91, 12.362], [0.781, 2.275, 14.306], [0.793, 4.988, 14.31], [-1.567, 3.642, 14.31], [3.152, 3.638, 14.438], [-0.007, 0.911, 16.495], [2.359, 2.28, 16.498], [-2.355, 2.271, 16.498], [-0.002, 3.636, 16.49], [1.578, 0.913, 18.752], [1.573, 3.641, 18.701], [3.927, 2.276, 18.701], [-0.783, 2.274, 18.701], [-1.573, 0.911, 20.913], [-1.574, 3.637, 20.899], [0.786, 2.277, 20.899], [-3.933, 2.278, 20.899], [0.002, 3.636, 23.058], [-0.003, 0.931, 23.095], [-2.374, 2.267, 23.095], [2.374, 2.271, 23.096]]}, "structure_relaxed_in_r2scan": {"lattice_angstrom": [[4.718, 2.724, 0.0], [-4.718, 2.724, 0.0], [0.006, 0.011, 40.354]], "species": ["V", "Ir", "Ir", "Ir", "Ir", "Ir", "Ir", "V", "N", "Al", "Al", "Al", "N", "N", "Ga", "Ga", "N", "N", "N", "Ga", "Al", "Al", "Al", "N", "N", "N", "Ga", "Ga", "Ga", "N", "N", "N", "Al", "Al", "Al", "N", "N", "N", "Ga", "Ga", "Ga", "N", "N", "N", "Al", "Al", "Al", "N", "N", "N", "Ga", "Ga", "Ga", "N", "N", "N", "Al", "Al", "Al", "N", "N", "N", "Ga", "Ga", "Ir", "Ir", "Ir", "V", "Ir", "Ir", "Ir", "V", "V", "Ir", "Ir", "Ir", "V", "Ir", "Ir", "Ir", "V", "Ir", "Ir", "Ir"], "cartesian_positions_angstrom": [[-3.148, 3.63, -14.974], [1.573, 3.618, -15.116], [-0.786, 4.997, -15.122], [-0.805, 2.265, -15.115], [0.817, 2.26, -12.946], [-3.944, 2.298, -12.95], [-1.594, 3.608, -12.947], [3.152, 3.625, -13.011], [3.152, 3.629, -10.008], [-4.67, 2.712, -10.506], [-1.577, 2.76, -10.507], [1.552, 2.69, -10.507], [0.008, 3.628, -9.879], [-3.137, 3.629, -9.841], [0.005, 3.63, -7.925], [1.577, 0.906, -7.908], [1.587, 2.732, -7.278], [-0.01, 5.45, -7.278], [-1.565, 2.708, -7.278], [-1.569, 0.906, -7.967], [-1.569, 2.717, -5.378], [-0.004, 0.001, -5.379], [1.579, 2.727, -5.378], [-3.143, 3.631, -4.818], [-1.571, 0.907, -4.805], [0.002, 3.631, -4.814], [-3.145, 3.632, -2.846], [-1.573, 0.908, -2.846], [0.0, 3.632, -2.846], [-1.573, 2.724, -2.178], [0.0, 0.0, -2.178], [1.573, 2.724, -2.178], [-1.573, 2.724, -0.286], [0.0, 0.0, -0.286], [1.573, 2.724, -0.286], [-3.145, 3.632, 0.286], [-1.573, 0.908, 0.286], [0.0, 3.632, 0.286], [-3.145, 3.632, 2.252], [-1.573, 0.908, 2.252], [0.0, 3.632, 2.252], [-1.573, 2.724, 2.919], [0.0, 0.0, 2.919], [1.573, 2.724, 2.919], [-1.572, 2.723, 4.817], [-0.0, 0.003, 4.817], [1.575, 2.726, 4.817], [-3.144, 3.633, 5.383], [-1.572, 0.908, 5.394], [0.0, 3.634, 5.381], [1.574, 0.91, 7.347], [0.002, 3.634, 7.343], [-1.571, 0.91, 7.37], [-1.57, 2.739, 8.01], [1.562, 2.721, 8.011], [-4.706, 2.719, 8.011], [1.626, 2.76, 9.908], [-1.567, 2.667, 9.907], [-0.052, 0.032, 9.908], [-1.571, 0.912, 10.441], [0.003, 3.636, 10.49], [1.575, 0.911, 10.47], [-0.004, 3.637, 12.371], [1.579, 0.911, 12.343], [0.792, 2.273, 14.318], [0.788, 5.003, 14.319], [-1.578, 3.636, 14.32], [3.141, 3.638, 14.416], [-0.021, 0.913, 16.483], [2.366, 2.296, 16.488], [-2.349, 2.257, 16.488], [0.003, 3.636, 16.392], [1.576, 0.916, 18.73], [1.57, 3.641, 18.683], [3.928, 2.276, 18.682], [-0.786, 2.275, 18.683], [-1.58, 0.914, 20.878], [-1.575, 3.636, 20.866], [0.793, 2.275, 20.866], [-3.93, 2.278, 20.868], [0.003, 3.639, 23.042], [-0.0, 0.921, 23.06], [-2.362, 2.273, 23.057], [2.367, 2.273, 23.056]]}}, {"contact_face": "(100)", "contact_strains_percent": [1.1, -2.7], "area_angstrom2": 42.8, "formula": "Al20Ga20Ir30N41V12", "electron_barrier_eV": 1.66, "hole_barrier_eV": 2.52, "interface_energy_J_per_m2": 2.54, "rough_electron_barrier_at_the_opposite_face_eV": 2.4, "k_mesh": [6, 4, 1], "largest_force_eV_per_angstrom": 0.113, "relaxation_settled": true, "thickest_mixed_layer_angstrom": 0.0, "contact_atoms": 42, "contact_atoms_over_3.6_angstrom_from_the_semiconductors": 29, "structure_from_the_learned_potential": {"lattice_angstrom": [[4.718, 2.724, 0.0], [-6.291, 5.448, 0.0], [2.801, -2.209, 34.374]], "species": ["Ir", "Ir", "Ir", "Ir", "Ir", "Ir", "V", "V", "Ir", "Ir", "Ir", "V", "N", "Ga", "Ga", "Ga", "Ga", "Ga", "N", "N", "N", "N", "N", "Al", "Al", "Al", "Al", "Al", "N", "N", "N", "N", "N", "Ga", "Ga", "Ga", "Ga", "Ga", "N", "N", "N", "N", "N", "Al", "Al", "Al", "Al", "Al", "N", "N", "N", "N", "N", "Ga", "Ga", "Ga", "Ga", "Ga", "N", "N", "N", "N", "N", "Al", "Al", "Al", "Al", "Al", "N", "N", "N", "N", "N", "Ga", "Ga", "Ga", "Ga", "Ga", "N", "N", "N", "N", "N", "Al", "Al", "Al", "Al", "Al", "N", "N", "N", "N", "N", "Ir", "V", "V", "V", "Ir", "Ir", "Ir", "Ir", "Ir", "Ir", "Ir", "Ir", "V", "V", "V", "Ir", "Ir", "Ir", "Ir", "Ir", "Ir", "Ir", "Ir", "Ir", "V", "V", "V", "Ir", "Ir", "Ir"], "cartesian_positions_angstrom": [[-3.09, 3.561, -12.434], [-0.743, 4.913, -12.376], [0.576, 2.62, -12.351], [2.931, 4.015, -12.33], [-2.071, 7.192, -12.345], [-4.405, 5.822, -12.331], [1.145, 4.498, -10.526], [0.034, 0.793, -10.535], [-0.29, 6.694, -10.479], [-1.145, 3.168, -10.44], [2.408, 2.195, -10.387], [-2.652, 5.325, -10.467], [-3.104, 3.508, -9.62], [1.639, 0.973, -8.075], [-1.482, 6.396, -8.068], [3.088, 3.584, -8.038], [-0.072, 3.578, -8.002], [-3.148, 3.6, -7.702], [0.032, 0.043, -7.367], [-3.099, 5.491, -7.323], [1.526, 2.74, -7.254], [-0.034, 5.395, -7.235], [-1.575, 2.646, -7.218], [-3.134, 5.479, -5.395], [-1.56, 2.695, -5.343], [-0.022, 5.431, -5.355], [0.011, 0.013, -5.429], [1.566, 2.727, -5.374], [-4.718, 6.355, -4.822], [-3.147, 3.639, -4.833], [-1.572, 6.374, -4.815], [3.151, 3.61, -4.803], [-0.004, 3.624, -4.784], [-4.718, 6.356, -2.846], [-3.145, 3.632, -2.846], [-1.573, 6.356, -2.846], [3.145, 3.632, -2.846], [0.0, 3.632, -2.846], [-3.145, 5.448, -2.178], [-1.573, 2.724, -2.178], [0.0, 5.448, -2.178], [0.0, 0.0, -2.178], [1.573, 2.724, -2.178], [-3.145, 5.448, -0.286], [-1.573, 2.724, -0.286], [0.0, 5.448, -0.286], [0.0, 0.0, -0.286], [1.573, 2.724, -0.286], [-4.718, 6.356, 0.286], [-3.145, 3.632, 0.286], [-1.573, 6.356, 0.286], [3.145, 3.632, 0.286], [0.0, 3.632, 0.286], [-4.718, 6.356, 2.252], [-3.145, 3.632, 2.252], [-1.573, 6.356, 2.252], [3.145, 3.632, 2.252], [0.0, 3.632, 2.252], [-3.145, 5.448, 2.919], [-1.573, 2.724, 2.919], [0.0, 5.448, 2.919], [0.0, 0.0, 2.919], [1.573, 2.724, 2.919], [-3.144, 5.444, 4.808], [-1.572, 2.728, 4.806], [0.004, 5.446, 4.806], [0.002, 0.001, 4.802], [1.57, 2.727, 4.808], [-4.716, 6.356, 5.384], [-3.146, 3.626, 5.407], [-1.568, 6.354, 5.384], [3.147, 3.637, 5.383], [-0.006, 3.634, 5.407], [-1.561, 6.351, 7.327], [3.146, 3.646, 7.326], [-4.709, 6.362, 7.33], [-3.15, 3.62, 7.368], [-0.013, 3.636, 7.368], [-3.131, 5.45, 7.994], [1.581, 2.738, 7.994], [4.711, 2.721, 7.992], [-0.014, 5.448, 8.073], [-1.58, 2.714, 8.072], [0.05, 0.029, 9.848], [-3.134, 5.486, 9.865], [1.612, 2.715, 9.866], [-1.573, 2.722, 9.969], [-0.002, 5.449, 9.97], [-4.698, 6.366, 10.316], [0.047, 3.578, 10.47], [-3.168, 3.698, 10.471], [-1.614, 6.413, 10.536], [3.177, 3.567, 10.536], [1.542, 0.897, 12.393], [0.19, 3.227, 12.394], [-3.402, 3.999, 12.397], [-2.437, 7.67, 12.374], [-1.096, 5.504, 12.44], [2.645, 4.474, 12.439], [-1.595, 3.623, 14.257], [0.766, 4.981, 14.259], [-0.562, 7.257, 14.311], [-0.292, 1.335, 14.313], [2.051, 2.69, 14.331], [-2.94, 5.882, 14.331], [-2.385, 7.7, 16.248], [-3.443, 4.07, 16.265], [0.23, 3.152, 16.268], [1.525, 0.886, 16.236], [-1.079, 5.422, 16.221], [2.582, 4.532, 16.226], [-0.558, 7.242, 18.157], [-1.61, 3.617, 18.156], [2.061, 2.709, 18.155], [-0.301, 1.344, 18.167], [-2.916, 5.883, 18.145], [0.748, 4.975, 18.148], [-2.399, 7.694, 20.041], [-3.439, 4.067, 20.05], [0.238, 3.163, 20.028], [1.557, 0.884, 20.078], [-1.089, 5.43, 20.087], [2.562, 4.526, 20.086]]}, "structure_relaxed_in_r2scan": {"lattice_angstrom": [[4.718, 2.724, 0.0], [-6.291, 5.448, 0.0], [2.828, -2.197, 34.369]], "species": ["Ir", "Ir", "Ir", "Ir", "Ir", "Ir", "V", "V", "Ir", "Ir", "Ir", "V", "N", "Ga", "Ga", "Ga", "Ga", "Ga", "N", "N", "N", "N", "N", "Al", "Al", "Al", "Al", "Al", "N", "N", "N", "N", "N", "Ga", "Ga", "Ga", "Ga", "Ga", "N", "N", "N", "N", "N", "Al", "Al", "Al", "Al", "Al", "N", "N", "N", "N", "N", "Ga", "Ga", "Ga", "Ga", "Ga", "N", "N", "N", "N", "N", "Al", "Al", "Al", "Al", "Al", "N", "N", "N", "N", "N", "Ga", "Ga", "Ga", "Ga", "Ga", "N", "N", "N", "N", "N", "Al", "Al", "Al", "Al", "Al", "N", "N", "N", "N", "N", "Ir", "V", "V", "V", "Ir", "Ir", "Ir", "Ir", "Ir", "Ir", "Ir", "Ir", "V", "V", "V", "Ir", "Ir", "Ir", "Ir", "Ir", "Ir", "Ir", "Ir", "Ir", "V", "V", "V", "Ir", "Ir", "Ir"], "cartesian_positions_angstrom": [[-3.114, 3.548, -12.45], [-0.765, 4.9, -12.367], [0.544, 2.603, -12.333], [2.911, 3.998, -12.302], [-2.093, 7.174, -12.306], [-4.434, 5.809, -12.303], [1.114, 4.497, -10.512], [-0.001, 0.782, -10.504], [-0.278, 6.678, -10.494], [-1.189, 3.172, -10.451], [2.376, 2.172, -10.391], [-2.669, 5.305, -10.465], [-3.143, 3.429, -9.586], [1.651, 0.986, -8.082], [-1.464, 6.398, -8.08], [3.095, 3.583, -8.044], [-0.075, 3.579, -8.0], [-3.148, 3.587, -7.679], [0.044, 0.041, -7.374], [-3.093, 5.489, -7.335], [1.534, 2.748, -7.252], [-0.04, 5.396, -7.222], [-1.567, 2.642, -7.211], [-3.13, 5.484, -5.406], [-1.555, 2.697, -5.344], [-0.024, 5.433, -5.354], [0.017, 0.018, -5.435], [1.571, 2.732, -5.378], [-4.712, 6.359, -4.82], [-3.144, 3.644, -4.826], [-1.572, 6.38, -4.81], [3.157, 3.613, -4.798], [0.0, 3.627, -4.778], [-4.718, 6.356, -2.846], [-3.145, 3.632, -2.846], [-1.573, 6.356, -2.846], [3.145, 3.632, -2.846], [0.0, 3.632, -2.846], [-3.145, 5.448, -2.178], [-1.573, 2.724, -2.178], [0.0, 5.448, -2.178], [0.0, 0.0, -2.178], [1.573, 2.724, -2.178], [-3.145, 5.448, -0.286], [-1.573, 2.724, -0.286], [0.0, 5.448, -0.286], [0.0, 0.0, -0.286], [1.573, 2.724, -0.286], [-4.718, 6.356, 0.286], [-3.145, 3.632, 0.286], [-1.573, 6.356, 0.286], [3.145, 3.632, 0.286], [0.0, 3.632, 0.286], [-4.718, 6.356, 2.252], [-3.145, 3.632, 2.252], [-1.573, 6.356, 2.252], [3.145, 3.632, 2.252], [0.0, 3.632, 2.252], [-3.145, 5.448, 2.919], [-1.573, 2.724, 2.919], [0.0, 5.448, 2.919], [0.0, 0.0, 2.919], [1.573, 2.724, 2.919], [-3.145, 5.444, 4.81], [-1.573, 2.729, 4.808], [0.002, 5.447, 4.808], [0.001, 0.002, 4.803], [1.568, 2.728, 4.81], [-4.718, 6.358, 5.378], [-3.147, 3.627, 5.402], [-1.569, 6.356, 5.379], [3.146, 3.637, 5.378], [-0.006, 3.636, 5.402], [-1.563, 6.353, 7.328], [3.145, 3.646, 7.327], [-4.712, 6.363, 7.327], [-3.15, 3.623, 7.369], [-0.012, 3.637, 7.369], [-3.135, 5.456, 7.984], [1.582, 2.733, 7.984], [4.712, 2.723, 7.985], [-0.014, 5.451, 8.056], [-1.579, 2.714, 8.054], [0.051, 0.034, 9.849], [-3.136, 5.492, 9.864], [1.611, 2.717, 9.864], [-1.571, 2.718, 9.964], [-0.007, 5.456, 9.968], [-4.698, 6.372, 10.341], [0.048, 3.584, 10.435], [-3.162, 3.704, 10.433], [-1.614, 6.415, 10.533], [3.172, 3.575, 10.53], [1.526, 0.893, 12.413], [0.158, 3.298, 12.367], [-3.359, 3.925, 12.36], [-2.458, 7.656, 12.323], [-1.078, 5.517, 12.474], [2.656, 4.471, 12.476], [-1.593, 3.626, 14.29], [0.772, 4.983, 14.283], [-0.561, 7.258, 14.363], [-0.28, 1.34, 14.352], [2.059, 2.689, 14.361], [-2.94, 5.888, 14.339], [-2.384, 7.702, 16.208], [-3.449, 4.073, 16.251], [0.225, 3.149, 16.242], [1.529, 0.886, 16.261], [-1.083, 5.426, 16.243], [2.591, 4.529, 16.25], [-0.556, 7.239, 18.179], [-1.606, 3.616, 18.179], [2.063, 2.709, 18.18], [-0.298, 1.345, 18.188], [-2.914, 5.878, 18.152], [0.749, 4.977, 18.156], [-2.409, 7.685, 20.046], [-3.438, 4.075, 20.055], [0.244, 3.175, 20.034], [1.564, 0.886, 20.083], [-1.083, 5.426, 20.097], [2.557, 4.524, 20.091]]}}], "notes_on_the_results": {"notes": ["the search could add or remove atoms at the chemical potentials given, as if from a reservoir, and the interface energy includes what that gained; had the two crystals been their only source, with pure elements left over or the alloy's proportions shifted, the same cells would give 2.78 J/m², or less if those elements reacted in turn"]}, "run_times": ["structure search with the learned potential PET-MAD, 2 runs (84 to 123 atoms): 520 to 651 s each on 16 vCPUs (AMD EPYC).", "r²SCAN relaxation in our DFT code, 2 runs (84 to 123 atoms): 142 to 143 s each on 16 vCPUs (AMD EPYC).", "r²SCAN single point in our DFT code (84 atoms): 413 s on 16 vCPUs (AMD EPYC).", "r²SCAN single point in our DFT code (123 atoms): 140 s on 16 vCPUs (AMD EPYC)."]}